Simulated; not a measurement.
{"formula": "Sn", "space_group": "Fd-3m", "property": "the optical frequencies, with the atoms that move in each", "method": {"name": "lattice dynamics at Γ, starting from the crystal as relaxed in revPBE", "program": "our DFT code", "run_in": "revPBE", "as_run": ["Our DFT code calculated the vibrations at Γ by perturbation theory in revPBE, for the relaxed crystal."], "in_general": "The harmonic frequencies at the zone centre of the primitive cell are calculated in the ground state's own method and magnetic order, for a metal or an insulator. They leave out the longitudinal shift, anharmonicity and the rest of the zone, so they can't show that a crystal is stable. Against 15 or more crystals' measurements, r²SCAN's and HSE06's highest frequency was typically 2 or 3% off, more if soft. Our DFT code gives the force constants, or VASP the forces on displaced atoms, from which our own scripts take them. The scripts impose the crystal's symmetry and the acoustic sum rule, and find the modes."}, "notes": ["Our DFT code calculated the vibrations at Γ by perturbation theory in revPBE, for the relaxed crystal."], "values": {"lowest_optical_vibration_at_Γ_in_cm⁻¹": 168, "highest_vibration_at_Γ_without_the_longitudinal_shift_in_cm⁻¹": 168}, "structure": {"origin_choice": 2, "cell": {"a": 6.71}, "sites": [["Sn", "8a", 0.125, 0.125, 0.125]], "relaxed_in": "revPBE", "starting_structure": "a measured one from the Crystallography Open Database"}, "notes_on_the_results": {"notes": ["Optical vibrations at Γ in cm⁻¹: 168 (×3).", "The root mean square of all the frequencies at Γ, with the three acoustic ones as zero, is 119 cm⁻¹."]}, "run_times": {"this_calculation": ["Our DFT code, revPBE DFPT Γ-point phonons with their ground state (2 atoms, 14×14×14 k-mesh): 36 s on 4 vCPUs (Intel Xeon)."]}}